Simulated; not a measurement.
{"formula": "ScTaFeRu", "space_group": "P4mm", "property": "magnetic moments under pressure", "method": {"name": "r²SCAN, from cells of slightly less and more volume with the shape and atoms relaxed, at 0 K", "program": "dft", "known_error": "In our tests of r²SCAN on three strongly magnetic metals, the net moment's fall with pressure was within 12% of the measured one in two of them, but three times too small in YFe₂, and in 29 crystals whose d ln m/d ln V was 1 or more, another meta-GGA found no magnetic order in half, and typically differed by a factor of two in the rest."}, "notes": ["The values leave out spin–orbit coupling.", "The remaining notes are on the crystal's structure and ground state.", "r²SCAN puts the magnetic metals Cr, Fe and Co too low in energy beside many of their compounds, so one that has been made can seem unstable, most of all where that element is among its competing phases.", "r²SCAN can give a metal moments that are too large, or that the real one lacks, and can choose the wrong order."], "caution": "The crystal's structure or ground state is in some doubt; see the notes after the results.", "structure": {"cell": {"a": 3.127, "c": 6.299}, "sites": [["Sc", "1a", 0, 0, 0], ["Ta", "1a", 0, 0, 0.4865], ["Fe", "1b", 0.5, 0.5, 0.2655], ["Ru", "1b", 0.5, 0.5, 0.732]], "relaxed_in": "r²SCAN", "starting_structure": "a calculated one from the Alexandria database"}, "values": {"log_moment_slope_with_log_volume": 3.52, "hydrostatic_bulk_modulus_GPa": 173}, "ground_state": {"method": "r²SCAN", "program": "dft", "energy_above_hull_meV_per_atom": 58, "magnetic_order": "antiferromagnetic", "kind_of_order_is_decided_in_this_method": false}, "notes_on_the_results": {"notes": ["With 2% less and more volume (steps of 0.02 in ln V), and the shape and atoms relaxed, in the same magnetic order, the pressure changes by +3.60 and −3.31 GPa, which is a bulk modulus of 173 GPa. Each 1% of volume changes a by 0.31% and c by 0.39%.", "The integral of the spin density's size, which is 0.45 μB per atom, changes by −7.03% when squeezed and by +7.07% when stretched, so d ln m/d ln V is 3.52.", "The remaining notes are on the crystal's structure and ground state.", "The magnetic order is undecided, since the lowest states are too close to rank with confidence."]}, "run_times": {"this_property": ["r²SCAN relaxation in a fixed cell, 5 runs (8 atoms, 726 k-points, spin-polarised): from 16 s (2 steps) to 34 s (3 steps) on 16 vCPUs (AMD EPYC), summing to 2.0 min."]}}